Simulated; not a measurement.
{"series": "dissociative adsorption, as the crystal changes (reaction: PH₃(g) → PH₂* + H*; face: (111)B-2×2; cover of the other sites: none; at two atoms of one trimer (bare As and bare As))", "what_changes": "the crystal", "about": "These values are gathered from the members' own records, and the series may have further members that aren't given here. A pair of members is compared in the methods that have both. The methods disagree on it if two put it in opposite orders, each by more than any stated margin, and it's otherwise too close to tell if one is within that margin. Signs are counted likewise. A percentage is null where the mean size is within the margin. Agreement between methods doesn't show that they're right.", "quantities": [{"quantity": "the barrier from the lowest earlier minimum on the surface to the saddle, in eV", "methods_and_checks": ["Plane-wave PAW DFT on slabs in the DFT code, with no zero-point terms. A learned potential proposed the structures, r²SCAN+rVV10 converged them, and any other method is a single point on those. This sort of step missed our check against measurements. Against 3 measured activation energies of hydrides' and HCl's sticking on Si(001) and Ge(001), with zero-point terms added and the lowest of our mechanisms for each, r²SCAN+rVV10 was off by 0.33 eV on average (98% of their mean size), and too low in each. On the same structures the error was 0.26 eV (77%) in HSE06-D3(BJ), 0.21 eV (62%) in rev-vdW-DF2, 0.19 eV (57%) in RPBE. An apparent activation energy of sticking is only a rough measure of the saddle's energy from the gas. RPBE has no dispersion term, so can put a state that dispersion binds, as it does a large adsorbed molecule, far too high. The methods' agreement is therefore also counted without it."], "members": [{"member": "GaAs", "r²SCAN+rVV10": 1.57, "HSE06-D3(BJ)": 1.62, "rev-vdW-DF2": 1.47, "RPBE": 1.59}, {"member": "InAs", "note": "Its own record lists a doubt. ", "r²SCAN+rVV10": 2.23, "HSE06-D3(BJ)": 2.35, "rev-vdW-DF2": 2.07, "RPBE": 1.89}], "agreement": {"margin": 0.03, "all methods but RPBE": {"on_each_member's_sign": {"agree": 2, "disagree": 0}, "on_each_pair's_order": {"agree": 1, "disagree": 0}}, "all methods": {"on_each_member's_sign": {"agree": 2, "disagree": 0}, "on_each_pair's_order": {"agree": 1, "disagree": 0}}, "HSE06-D3(BJ) against r²SCAN+rVV10": {"on_each_member's_sign": {"agree": 2, "disagree": 0}, "on_each_pair's_order": {"agree": 1, "disagree": 0}, "mean_difference": 0.085, "mean_absolute_difference_as_percent_of_the_mean_size": 4.5, "mean_absolute_difference_in_changes_between_members_as_percent_of_their_mean_size": 10.6}, "rev-vdW-DF2 against r²SCAN+rVV10": {"on_each_member's_sign": {"agree": 2, "disagree": 0}, "on_each_pair's_order": {"agree": 1, "disagree": 0}, "mean_difference": -0.13, "mean_absolute_difference_as_percent_of_the_mean_size": 6.8, "mean_absolute_difference_in_changes_between_members_as_percent_of_their_mean_size": 9.1}, "RPBE against r²SCAN+rVV10": {"on_each_member's_sign": {"agree": 2, "disagree": 0}, "on_each_pair's_order": {"agree": 1, "disagree": 0}, "mean_difference": -0.16, "mean_absolute_difference_as_percent_of_the_mean_size": 9.5, "mean_absolute_difference_in_changes_between_members_as_percent_of_their_mean_size": 54.5}}}, {"quantity": "the largest rise on the whole way from the reactants to the products, any desorption included, in eV", "methods_and_checks": ["Plane-wave PAW DFT on slabs in the DFT code, with no zero-point terms. A learned potential proposed the structures, r²SCAN+rVV10 converged them, and any other method is a single point on those. This sort of step missed our check against measurements. Against 3 measured activation energies of hydrides' and HCl's sticking on Si(001) and Ge(001), with zero-point terms added and the lowest of our mechanisms for each, r²SCAN+rVV10 was off by 0.33 eV on average (98% of their mean size), and too low in each. On the same structures the error was 0.26 eV (77%) in HSE06-D3(BJ), 0.21 eV (62%) in rev-vdW-DF2, 0.19 eV (57%) in RPBE. An apparent activation energy of sticking is only a rough measure of the saddle's energy from the gas. RPBE has no dispersion term, so can put a state that dispersion binds, as it does a large adsorbed molecule, far too high. The methods' agreement is therefore also counted without it."], "members": [{"member": "GaAs", "r²SCAN+rVV10": 1.57, "HSE06-D3(BJ)": 1.62, "rev-vdW-DF2": 1.47, "RPBE": 1.78}, {"member": "InAs", "note": "Its own record lists a doubt. ", "r²SCAN+rVV10": 2.23, "HSE06-D3(BJ)": 2.35, "rev-vdW-DF2": 2.07, "RPBE": 2.06}], "agreement": {"margin": 0.03, "all methods but RPBE": {"on_each_member's_sign": {"agree": 2, "disagree": 0}, "on_each_pair's_order": {"agree": 1, "disagree": 0}}, "all methods": {"on_each_member's_sign": {"agree": 2, "disagree": 0}, "on_each_pair's_order": {"agree": 1, "disagree": 0}}, "HSE06-D3(BJ) against r²SCAN+rVV10": {"on_each_member's_sign": {"agree": 2, "disagree": 0}, "on_each_pair's_order": {"agree": 1, "disagree": 0}, "mean_difference": 0.085, "mean_absolute_difference_as_percent_of_the_mean_size": 4.5, "mean_absolute_difference_in_changes_between_members_as_percent_of_their_mean_size": 10.6}, "rev-vdW-DF2 against r²SCAN+rVV10": {"on_each_member's_sign": {"agree": 2, "disagree": 0}, "on_each_pair's_order": {"agree": 1, "disagree": 0}, "mean_difference": -0.13, "mean_absolute_difference_as_percent_of_the_mean_size": 6.8, "mean_absolute_difference_in_changes_between_members_as_percent_of_their_mean_size": 9.1}, "RPBE against r²SCAN+rVV10": {"on_each_member's_sign": {"agree": 2, "disagree": 0}, "on_each_pair's_order": {"agree": 1, "disagree": 0}, "mean_difference": 0.02, "mean_absolute_difference_as_percent_of_the_mean_size": 10.0, "mean_absolute_difference_in_changes_between_members_as_percent_of_their_mean_size": 57.6}}}, {"quantity": "the saddle's energy from the gas, in eV", "methods_and_checks": ["Plane-wave PAW DFT on slabs in the DFT code, with no zero-point terms. A learned potential proposed the structures, r²SCAN+rVV10 converged them, and any other method is a single point on those. This sort of step missed our check against measurements. Against 3 measured activation energies of hydrides' and HCl's sticking on Si(001) and Ge(001), with zero-point terms added and the lowest of our mechanisms for each, r²SCAN+rVV10 was off by 0.33 eV on average (98% of their mean size), and too low in each. On the same structures the error was 0.26 eV (77%) in HSE06-D3(BJ), 0.21 eV (62%) in rev-vdW-DF2, 0.19 eV (57%) in RPBE. An apparent activation energy of sticking is only a rough measure of the saddle's energy from the gas. RPBE has no dispersion term, so can put a state that dispersion binds, as it does a large adsorbed molecule, far too high. The methods' agreement is therefore also counted without it."], "members": [{"member": "GaAs", "r²SCAN+rVV10": 1.33, "HSE06-D3(BJ)": 1.23, "rev-vdW-DF2": 1.24, "RPBE": 1.78}, {"member": "InAs", "note": "Its own record lists a doubt. ", "r²SCAN+rVV10": 1.9, "HSE06-D3(BJ)": 1.89, "rev-vdW-DF2": 1.78, "RPBE": 2.06}], "agreement": {"margin": 0.03, "all methods but RPBE": {"on_each_member's_sign": {"agree": 2, "disagree": 0}, "on_each_pair's_order": {"agree": 1, "disagree": 0}}, "all methods": {"on_each_member's_sign": {"agree": 2, "disagree": 0}, "on_each_pair's_order": {"agree": 1, "disagree": 0}}, "HSE06-D3(BJ) against r²SCAN+rVV10": {"on_each_member's_sign": {"agree": 2, "disagree": 0}, "on_each_pair's_order": {"agree": 1, "disagree": 0}, "mean_difference": -0.055, "mean_absolute_difference_as_percent_of_the_mean_size": 3.4, "mean_absolute_difference_in_changes_between_members_as_percent_of_their_mean_size": 15.8}, "rev-vdW-DF2 against r²SCAN+rVV10": {"on_each_member's_sign": {"agree": 2, "disagree": 0}, "on_each_pair's_order": {"agree": 1, "disagree": 0}, "mean_difference": -0.105, "mean_absolute_difference_as_percent_of_the_mean_size": 6.5, "mean_absolute_difference_in_changes_between_members_as_percent_of_their_mean_size": 5.3}, "RPBE against r²SCAN+rVV10": {"on_each_member's_sign": {"agree": 2, "disagree": 0}, "on_each_pair's_order": {"agree": 1, "disagree": 0}, "mean_difference": 0.305, "mean_absolute_difference_as_percent_of_the_mean_size": 18.9, "mean_absolute_difference_in_changes_between_members_as_percent_of_their_mean_size": 50.9}}}, {"quantity": "the adsorption energy, in eV", "methods_and_checks": ["Plane-wave PAW DFT on slabs in the DFT code, with no zero-point terms. A learned potential proposed the structures, r²SCAN+rVV10 converged them, and any other method is a single point on those. This sort of step missed our check against measurements. Against 3 measured activation energies of hydrides' and HCl's sticking on Si(001) and Ge(001), with zero-point terms added and the lowest of our mechanisms for each, r²SCAN+rVV10 was off by 0.33 eV on average (98% of their mean size), and too low in each. On the same structures the error was 0.26 eV (77%) in HSE06-D3(BJ), 0.21 eV (62%) in rev-vdW-DF2, 0.19 eV (57%) in RPBE. An apparent activation energy of sticking is only a rough measure of the saddle's energy from the gas. RPBE has no dispersion term, so can put a state that dispersion binds, as it does a large adsorbed molecule, far too high. The methods' agreement is therefore also counted without it."], "members": [{"member": "GaAs", "r²SCAN+rVV10": -0.24, "HSE06-D3(BJ)": -0.39, "rev-vdW-DF2": -0.23, "RPBE": 0.19}, {"member": "InAs", "note": "Its own record lists a doubt. ", "r²SCAN+rVV10": -0.33, "HSE06-D3(BJ)": -0.46, "rev-vdW-DF2": -0.29, "RPBE": 0.17}], "agreement": {"margin": 0.03, "all methods but RPBE": {"on_each_member's_sign": {"agree": 2, "disagree": 0}, "on_each_pair's_order": {"agree": 1, "disagree": 0}}, "all methods": {"on_each_member's_sign": {"agree": 0, "disagree": 2}, "on_each_pair's_order": {"agree": 0, "disagree": 0, "too_close_to_tell": 1}}, "HSE06-D3(BJ) against r²SCAN+rVV10": {"on_each_member's_sign": {"agree": 2, "disagree": 0}, "on_each_pair's_order": {"agree": 1, "disagree": 0}, "mean_difference": -0.14, "mean_absolute_difference_as_percent_of_the_mean_size": 49.1, "mean_absolute_difference_in_changes_between_members_as_percent_of_their_mean_size": 22.2}, "rev-vdW-DF2 against r²SCAN+rVV10": {"on_each_member's_sign": {"agree": 2, "disagree": 0}, "on_each_pair's_order": {"agree": 1, "disagree": 0}, "mean_difference": 0.025, "mean_absolute_difference_as_percent_of_the_mean_size": 8.8, "mean_absolute_difference_in_changes_between_members_as_percent_of_their_mean_size": 33.3}, "RPBE against r²SCAN+rVV10": {"on_each_member's_sign": {"agree": 0, "disagree": 2}, "on_each_pair's_order": {"agree": 0, "disagree": 0, "too_close_to_tell": 1}, "mean_difference": 0.465, "mean_absolute_difference_as_percent_of_the_mean_size": 163.2, "mean_absolute_difference_in_changes_between_members_as_percent_of_their_mean_size": 77.8}}}, {"quantity": "the reaction energy, in eV", "methods_and_checks": ["Plane-wave PAW DFT on slabs in the DFT code, with no zero-point terms. A learned potential proposed the structures, r²SCAN+rVV10 converged them, and any other method is a single point on those. This sort of step missed our check against measurements. Against 3 measured activation energies of hydrides' and HCl's sticking on Si(001) and Ge(001), with zero-point terms added and the lowest of our mechanisms for each, r²SCAN+rVV10 was off by 0.33 eV on average (98% of their mean size), and too low in each. On the same structures the error was 0.26 eV (77%) in HSE06-D3(BJ), 0.21 eV (62%) in rev-vdW-DF2, 0.19 eV (57%) in RPBE. An apparent activation energy of sticking is only a rough measure of the saddle's energy from the gas. RPBE has no dispersion term, so can put a state that dispersion binds, as it does a large adsorbed molecule, far too high. The methods' agreement is therefore also counted without it."], "members": [{"member": "GaAs", "r²SCAN+rVV10": -0.02, "HSE06-D3(BJ)": -0.21, "rev-vdW-DF2": 0.02, "RPBE": 0.53}, {"member": "InAs", "note": "Its own record lists a doubt. ", "r²SCAN+rVV10": -0.16, "HSE06-D3(BJ)": -0.34, "rev-vdW-DF2": -0.09, "RPBE": 0.37}], "agreement": {"margin": 0.03, "all methods but RPBE": {"on_each_member's_sign": {"agree": 1, "disagree": 0, "too_close_to_tell": 1}, "on_each_pair's_order": {"agree": 1, "disagree": 0}}, "all methods": {"on_each_member's_sign": {"agree": 0, "disagree": 2}, "on_each_pair's_order": {"agree": 1, "disagree": 0}}, "HSE06-D3(BJ) against r²SCAN+rVV10": {"on_each_member's_sign": {"agree": 1, "disagree": 0, "too_close_to_tell": 1}, "on_each_pair's_order": {"agree": 1, "disagree": 0}, "mean_difference": -0.185, "mean_absolute_difference_as_percent_of_the_mean_size": 205.6, "mean_absolute_difference_in_changes_between_members_as_percent_of_their_mean_size": 7.1}, "rev-vdW-DF2 against r²SCAN+rVV10": {"on_each_member's_sign": {"agree": 1, "disagree": 0, "too_close_to_tell": 1}, "on_each_pair's_order": {"agree": 1, "disagree": 0}, "mean_difference": 0.055, "mean_absolute_difference_as_percent_of_the_mean_size": 61.1, "mean_absolute_difference_in_changes_between_members_as_percent_of_their_mean_size": 21.4}, "RPBE against r²SCAN+rVV10": {"on_each_member's_sign": {"agree": 0, "disagree": 1, "too_close_to_tell": 1}, "on_each_pair's_order": {"agree": 1, "disagree": 0}, "mean_difference": 0.54, "mean_absolute_difference_as_percent_of_the_mean_size": 600.0, "mean_absolute_difference_in_changes_between_members_as_percent_of_their_mean_size": 14.3}}}]}